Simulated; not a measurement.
{"formula": "Rh2Ge3Se3", "space_group": "R-3", "property": "point defect", "of": {"defect": "Ge vacancy", "site": ["Ge", "18f", 0.0106, 0.174, 0.8391]}, "method": {"name": "HSE06 supercell at one k-point, with the atoms held where r²SCAN left them after a search in PBEsol, and corrected for its size", "program": "VASP 6.6.1, with our DFT code for the band gap and the permittivities, our DFT code for the step to the valence-band top, and pydefect 0.10.1 for the correction", "known_error": "This sort of defect wasn't checked systematically, but donors' levels deeper than 0.1 eV were 0.3 eV from measured ones on average, and anion vacancies' 0.5 eV. Any check of this hybrid's levels against measurement, here or in the notes, used r²SCAN's step from the supercell's highest filled level to the valence-band top. None was repeated with the hybrid's own step, which is used here. That step is calculated in our DFT code, and is taken to be the same in VASP."}, "notes": ["Each charge's spin was chosen at a k-point that splits degenerate levels, and in PBEsol unless another came close there, so a higher one may be the true one."], "caution": "Some of these results are doubtful; see the notes after them.", "structure": {"cell": {"a": 12.125, "c": 14.93}, "sites": [["Rh", "6c", 0, 0, 0.2469], ["Rh", "18f", 0.0011, 0.4973, 0.2491], ["Ge", "18f", 0.0106, 0.174, 0.8391], ["Ge", "18f", 0.0587, 0.6036, 0.106], ["Se", "18f", 0.0242, 0.1866, 0.3338], ["Se", "18f", 0.0509, 0.597, 0.5966]], "relaxed_in": "r²SCAN", "starting_structure": "a calculated one from the Materials Project"}, "values": {"host_band_gap_eV": 0.97, "stable_charges": [0, -1, -2, -3], "further_charges_may_be_stable": true, "transition_levels": [{"charges": "0/-1", "above_valence_band_eV": null, "below_conduction_band_eV": null}, {"charges": "-1/-2", "above_valence_band_eV": 0.26, "below_conduction_band_eV": 0.71}, {"charges": "-2/-3", "above_valence_band_eV": 0.95, "below_conduction_band_eV": 0.02}]}, "ground_state": {"method": "r²SCAN", "program": "our DFT code", "energy_above_hull_meV_per_atom": 0, "magnetic_order": "none"}, "notes_on_the_results": {"notes": ["Charges from +2 to −4 were calculated, in a supercell of 64 atoms whose images lie 12.1 Å apart. There, at one mean-value k-point, away from Γ, VASP relaxed 21 defect structures with PBEsol, and then, with r²SCAN, the best at each charge that the defect held. A relaxation stops, often at its first step in the second functional, once it is predicted to gain under 4 meV more in the first or 8 meV in the second, and that gain is counted. One that runs out of steps may have up to 50 meV left. The size correction (after Kumagai and Oba) uses a static permittivity of 22. Of two sites it is on the one that is lowest at a charge of 0, by 0.29 eV in PBEsol. Its other charges were started only there, and on another site its levels may differ.", "VASP then ran HSE06 on five of the defect's structures and on the perfect cell, with the atoms held. Those are the states that were stable in r²SCAN or might become so, and the hybrid hasn't tested any other charge. The valence-band top is the perfect cell's highest level, moved by HSE06's own step from its k-point to the true top, and the gap of 1.0 eV is HSE06's by our DFT code. The step from the perfect cell's highest filled level to the valence-band top is 0.70 eV, by two HSE06 runs in our DFT code on r²SCAN's structures: the perfect supercell at its one k-point, and the crystal's own cell on a k-mesh. Having only one k-point shifts that level, usually downwards through the exact exchange, and counting the step from it cancels that error.", "As the Fermi level rises through the gap, the defect's charge goes from 0 to −1, then −2, then −3. (0/−1) isn't settled: at a charge of 0, a further hole may well be held like the one before it, but this method can't show by how much. (−1/−2) lies 0.26 eV above the valence-band top and 0.71 eV below the conduction-band bottom. (−2/−3) lies 0.95 eV above the valence-band top and 0.02 eV below the conduction-band bottom. It isn't known whether the defect can turn positive.", "Counting from the valence-band top, the study from r²SCAN's energies, in the same gap, has (0/−1) at 0.02 eV; (−1/−2) at 0.33 eV; (−2/−4) at 0.88 eV. Not all of that study's levels are settled.", "At a charge of −1, with one unpaired electron and 72% of the atoms' spin on one Rh, its 2 nearest Rh (at first 2.39 to 2.42 Å away) move about 0.05 Å outwards, and its 2 nearest Se (at first 2.52 to 2.69 Å away) move by up to 0.1 Å outwards and 0.2 Å inwards. At a charge of −2, with two unpaired electrons and 72% of the atoms' spin on two Rh, its 2 nearest Rh (at first 2.39 to 2.42 Å away) move about 0.05 Å outwards, and its 2 nearest Se (at first 2.52 to 2.69 Å away) move by up to 0.1 Å outwards and 0.2 Å inwards. At a charge of −3, with one unpaired electron and 68% of the atoms' spin on one Rh, its 2 nearest Rh (at first 2.39 to 2.42 Å away) move about 0.05 Å outwards, and its 2 nearest Se (at first 2.52 to 2.69 Å away) move by up to 0.1 Å outwards and 0.1 Å inwards.", "This method has missed carriers that trap themselves on low-spin Co in its oxides, so it may miss one on Rh here, and a level near a band edge may in truth be deeper. That near the conduction-band bottom, and at so high a charge, (−2/−3) may not lie in the gap at all, given the error of the correction for the cell's size.", "These further numbers aren't settled. By HSE06's own states, at 0, −1, −2, −3 and −4, (0/−1) lies 0.04 eV inside the valence band.", "The remaining notes are on the crystal's structure and ground state.", "At its size, the gap in r²SCAN is typically 20 to 40% too narrow, by our tests, and can be under half the real one."]}, "run_times": {"this_property": ["Our DFT code, r²SCAN single point (32 atoms, 3×3×3 k-mesh): 26 s on 4 vCPUs (AMD EPYC).", "Our DFT code, HSE06 single point with band energies (32 atoms, 32 k-points, bands at 1 k-point): 5.1 min on 32 vCPUs (AMD EPYC).", "Our DFT code, HSE06 single point (32 atoms, 32 k-points): 3.8 min on 32 vCPUs (AMD EPYC).", "Our DFT code, r²SCAN single point with band energies (32 atoms, 32 k-points, bands at 4 k-points): 14 s on 16 vCPUs (AMD EPYC).", "Our DFT code, r²SCAN DFPT Γ-point phonons, permittivity and Born charges with their ground state (32 atoms, 54 k-points, further k-points of its own for the field's response): 10 min on 16 vCPUs (AMD EPYC).", "pydefect, finite-size charge corrections, 27 runs: 2 to 3 s each on 4 vCPUs, summing to 61 s.", "Our DFT code, HSE06 single point of the perfect supercell for the step to the valence-band top (64 atoms, 1 k-point): 60 s on 16 vCPUs (Intel Xeon).", "Our DFT code, HSE06 single point with band edges for the step to the valence-band top (32 atoms, 27 k-points): 79 s on 16 vCPUs (Intel Xeon).", "Its runs, timed or not, include those on the perfect crystal, and the semilocal search for the defect's structures."]}}